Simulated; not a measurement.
{"formula": "YRuO4", "space_group": "P2_1/c", "property": "Bader charges", "method": {"name": "r²SCAN, with Bader's analysis of the density", "program": "our DFT code", "known_error": "In our tests on over 100 crystals, our DFT code's and VASP's mean charges of an element differed by 0.01 e in the median, and by about 0.3 e at most, in perchlorates, where our DFT code's match a calculation with all the electrons."}, "notes": ["Sites are numbered by element in the order of the structure's list, and are given only where an element's atoms differ by 0.05 e or more.", "A Bader charge is not an oxidation state: in a salt it's usually smaller, and in an alloy it also counts how the atoms share the space.", "Our own script averages the atoms' charges, and gives any maximum of the density on a bond between two like atoms of a non-metal or metalloid to those atoms.", "The remaining notes are on the crystal's structure and ground state.", "r²SCAN can choose the wrong magnetic order, or give one to a crystal that really has none."], "caution": "The crystal's structure or ground state is in some doubt; see the notes after the results.", "values": {"mean_charges_e": {"Y": 2.28, "Ru": 2.16, "O": -1.11}, "charges_of_unlike_sites_e": {"O1": -1.25, "O2": -1.14, "O3": -1.04, "O4": -1.01}, "mean_basin_volumes_Å3": {"Y": 12.2, "Ru": 9.9, "O": 12.4}}, "structure": {"cell": {"a": 7.444, "b": 5.297, "c": 7.377, "beta": 99.27}, "sites": [["Y", "4e", 0.1546, 0.218, 0.3945], ["Ru", "4e", 0.3365, 0.7286, 0.1975], ["O", "4e", 0.1113, 0.5184, 0.1746], ["O", "4e", 0.1833, 0.0046, 0.1221], ["O", "4e", 0.3309, 0.6351, 0.9436], ["O", "4e", 0.4373, 0.0997, 0.8017]], "relaxed_in": "r²SCAN", "starting_structure": "a calculated one from the Alexandria database"}, "ground_state": {"method": "r²SCAN", "program": "our DFT code", "energy_above_hull_meV_per_atom": 0, "magnetic_order": "antiferromagnetic"}, "notes_on_the_results": {"notes": ["The remaining notes are on the crystal's structure and ground state.", "Without a U, the gap in r²SCAN of a compound with moments on an open d shell can be several times too narrow.", "The ground state leaves out spin–orbit coupling, which is strong on Ru, and can change or remove the moments, and with them the order and any gap."]}, "run_times": {"this_property": ["Our DFT code, r²SCAN single point with Bader charges (48 atoms, 64 k-points, spin-polarised): 55 s on 16 vCPUs (AMD EPYC)."]}}